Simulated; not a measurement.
{"formula": "YFe2Co9", "space_group": "P4/mbm", "property": "Bader charges", "method": {"name": "r²SCAN, with Bader's analysis of the density", "program": "our DFT code", "known_error": "In our tests on over 100 crystals, our DFT code's and VASP's mean charges of an element differed by 0.01 e in the median, and by about 0.3 e at most, in perchlorates, where our DFT code's match a calculation with all the electrons."}, "notes": ["Sites are numbered by element in the order of the structure's list, and are given only where an element's atoms differ by 0.05 e or more.", "A Bader charge is not an oxidation state: in a salt it's usually smaller, and in an alloy it also counts how the atoms share the space.", "Our own script averages the atoms' charges, and gives any maximum of the density on a bond between two like atoms of a non-metal or metalloid to those atoms.", "Electrons between the atoms, as in an electride, count as an atom's unless the density has a maximum there.", "The remaining notes are on the crystal's structure and ground state.", "r²SCAN puts the magnetic metals Cr, Fe and Co too low in energy beside many of their compounds, so one that has been made can seem unstable, most of all where that element is among its competing phases.", "r²SCAN can give a metal moments that are too large, or that the real one lacks, and can choose the wrong order."], "structure": {"cell": {"a": 7.983, "c": 4.691}, "sites": [["Y", "2a", 0, 0, 0], ["Fe", "4g", 0.1161, 0.6161, 0], ["Co", "2c", 0, 0.5, 0.5], ["Co", "8j", 0.0679, 0.7858, 0.5], ["Co", "8k", 0.3222, 0.8222, 0.2356]], "relaxed_in": "r²SCAN", "starting_structure": "a calculated one from the Alexandria database"}, "values": {"mean_charges_e": {"Y": 1.7, "Fe": 0.31, "Co": -0.26}, "charges_of_unlike_sites_e": {"Co1": -0.15, "Co2": -0.26, "Co3": -0.29}, "mean_basin_volumes_Å3": {"Y": 13.9, "Fe": 12.2, "Co": 12.3}}, "ground_state": {"method": "r²SCAN", "program": "our DFT code", "energy_above_hull_meV_per_atom": 56, "magnetic_order": "ferromagnetic"}, "run_times": {"this_property": ["Our DFT code, r²SCAN single point with Bader charges (24 atoms, 300 k-points, spin-polarised): 4.1 min on 16 vCPUs (Intel Xeon)."]}}